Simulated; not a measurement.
{"formula": "Na3Np3GeS8", "space_group": "R-3m", "property": "effective masses", "method": {"name": "r²SCAN without spin–orbit coupling or phonons, as the bare bands' conductivity masses, averaged over each edge's carriers at 300 K", "program": "The DFT code and BoltzTraP2 26.3.1"}, "notes": ["A carrier's mass is the harmonic mean over directions.", "The distance to the next band is the least at one k-point, among the states within 0.1 eV of the edge.", "The masses are averaged over magnetic domains.", "A density-of-states mass is that of one band with both spins which would hold as many carriers.", "The moments are held in their order, which a real crystal may have lost at 300 K. Another order, even of nearly the same energy, can halve or double a heavy mass.", "In reality an actinide's 5f bands are much changed by spin–orbit coupling and by correlation, which are left out, so the figures for any edge that is made of them are only a rough guide.", "Coordinates of k are in the reciprocal axes of the conventional cell.", "The remaining notes are on the crystal's structure and ground state.", "A partly filled 5f shell has several states in r²SCAN, and a calculation can end in one that is up to 0.1 eV per atom above the lowest, with another gap and another ranking of the magnetic orders.", "The ground state's moments on neptunium are the spins alone, without the orbital moments that spin–orbit coupling brings. The real moments on neptunium, and their order, may be quite different, or they may vanish.", "r²SCAN puts the filled 5f levels of neptunium too high and the empty ones too low, so the real gap may be much wider than r²SCAN's.", "The ground state's two gaps alone don't show whether spin–orbit coupling has inverted the bands.", "With spin–orbit coupling a gap in r²SCAN is usually too narrow, unless the bands are inverted, so it needn't be nearer the real one than the gap without.", "r²SCAN can choose the wrong magnetic order, or give one to a crystal that really has none."], "caution": "Some of these results are doubtful; see the notes after them.", "values": {"electron_mass_mₑ": 4.5, "electron_masses_by_direction_mₑ": {"in the ab plane": 3.2, "along c": 34}, "electron_density_of_states_mass_mₑ": 6.5, "effective_density_of_conduction_states_at_300_K_per_cm3": 4.2e+20, "conduction_bottom_at": "zone-boundary point k = (0.5, 0, 0.5)", "distance_to_the_next_conduction_band_of_its_spin_eV": 0.0, "distance_to_the_conduction_bottom_of_the_other_spin_eV": 0.92, "hole_mass_mₑ": 3.3, "hole_masses_by_direction_mₑ": {"in the ab plane": 2.7, "along c": 6.0}, "hole_density_of_states_mass_mₑ": 2.7, "effective_density_of_valence_states_at_300_K_per_cm3": 1.1e+20, "valence_top_at": "zone-boundary point k = (0, 0.5, 1)", "distance_to_the_next_valence_band_of_its_spin_eV": 0.23, "distance_to_the_valence_top_of_the_other_spin_eV": 0.4}, "structure": {"cell": {"a": 8.042, "c": 19.616}, "sites": [["Na", "9d", 0.5, 0, 0.5], ["Np", "9e", 0.5, 0, 0], ["Ge", "3a", 0, 0, 0], ["S", "6c", 0, 0, 0.2553], ["S", "18h", 0.1682, 0.8318, 0.5947]], "relaxed_in": "r²SCAN", "starting_structure": "a calculated one from the Alexandria database"}, "ground_state": {"method": "r²SCAN", "program": "dft", "energy_above_hull_meV_per_atom": 70, "magnetic_order": "ferromagnetic", "kind_of_order_is_decided_in_this_method": false}, "notes_on_the_results": {"notes": ["Spin–orbit coupling, which is left out, takes much of r²SCAN's gap, so the real masses may be far from these, and even several times lighter.", "The gap of these bands, 0.26 eV, is well under HSE06's, 0.77, so their edges may be other states than the real ones, or have other shapes.", "The remaining notes are on the crystal's structure and ground state.", "The magnetic order is undecided, since an order that lay near or below parallel spins in rougher runs has no final run on this structure.", "A distortion to a lower symmetry strains the crystal by up to 0.4% and shifts atoms by up to 0.05 Å, which is averaged out in the structure that is given."], "on_the_method": {"known_error": "We have no test on magnets or on bands as narrow as its electrons' and holes', whose masses depend strongly on the functional, and whose real carriers often hop as small polarons."}}, "run_times": {"this_property": ["r²SCAN single point with band energies, 6 runs (15 atoms, 120 k-points, spin-polarised): from 6.7 min (bands at 39 k-points) to 8.9 min (bands at 258 k-points) on 16 vCPUs (Intel Xeon), summing to 45 min.", "BoltzTraP2, band interpolation and Boltzmann transport (15 atoms, 10 bands, 796 irreducible k-points): 14 s on 4 vCPUs (AMD EPYC).", "Together these used 12 vCPU-hours."]}}